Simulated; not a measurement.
{"formula": "Sn2O(CN2)", "space_group": "Pccn", "property": "effective masses", "method": {"name": "r²SCAN without spin–orbit coupling or phonons, as the bare bands' conductivity masses, averaged over each edge's carriers at 300 K", "program": "The DFT code and BoltzTraP2 26.3.1", "known_error": "In our tests against HSE06 with spin–orbit coupling, r²SCAN's mean masses were 8% off for the electrons of 12 semiconductors and 13% off for the holes of nine, which were mostly too light."}, "notes": ["A carrier's mass is the harmonic mean over directions.", "The distance to the next band is the least at one k-point, among the states within 0.1 eV of the edge.", "Coordinates of k are in the reciprocal axes of the conventional cell.", "The remaining notes are on the crystal's structure and ground state.", "The gap in r²SCAN is typically 20 to 30% too narrow, by our tests."], "structure": {"cell": {"a": 5.46, "b": 13.506, "c": 5.561}, "sites": [["Sn", "8e", 0.0476, 0.1505, 0.4651], ["C", "4a", 0, 0, 0], ["O", "4c", 0.25, 0.25, 0.2504], ["N", "8e", 0.1231, 0.0665, 0.0874]], "relaxed_in": "r²SCAN", "starting_structure": "a calculated one from the Materials Cloud three-dimensional crystals database, as copied in the data set Massive Atomic Diversity"}, "values": {"electron_mass_mₑ": 0.51, "electron_masses_by_direction_mₑ": {"along b": 0.36, "along a": 0.48, "along c": 0.99}, "electron_density_of_states_mass_mₑ": 0.82, "effective_density_of_conduction_states_at_300_K_per_cm3": 1.9e+19, "conduction_bottom_at": "near k = (0, 0, 0.4)", "distance_to_the_next_conduction_band_eV": 0.0, "hole_mass_mₑ": 0.65, "hole_masses_by_direction_mₑ": {"along b": 0.47, "along a": 0.67, "along c": 1.1}, "hole_density_of_states_mass_mₑ": 0.67, "effective_density_of_valence_states_at_300_K_per_cm3": 1.4e+19, "valence_top_at": "Γ", "distance_to_the_next_valence_band_eV": 0.5}, "ground_state": {"method": "r²SCAN", "program": "dft", "energy_above_hull_meV_per_atom": 78, "magnetic_order": "none"}, "run_times": {"this_property": ["r²SCAN single point with band energies, 6 runs (24 atoms, 24 k-points): from 8 s (bands at 38 k-points) to 39 s (bands at 320 k-points) on 16 vCPUs (AMD EPYC), summing to 2.9 min.", "r²SCAN single point with band energies (24 atoms, 24 k-points, bands at 1 k-point): 10 s on 4 vCPUs (AMD EPYC).", "BoltzTraP2, band interpolation and Boltzmann transport (24 atoms, 4 bands, 694 irreducible k-points): 20 s on 4 vCPUs (AMD EPYC).", "Together these used 49 vCPU-minutes."]}}